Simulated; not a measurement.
{"series": "The ions of Zr(OMe)3X, in the gas", "what_changes": "the ligand X", "about": "These values are gathered from the members' own records, and the series may have further members that aren't given here. A pair of members is compared in the methods that have both. The methods disagree on it if two put it in opposite orders, each by more than any stated margin, and it's otherwise too close to tell if one is within that margin. Signs are counted likewise. A percentage is null where the mean size is within the margin. Agreement between methods doesn't show that they're right.", "quantities": [{"quantity": "the vertical ionisation energy, in eV", "methods_and_checks": ["Single points in PySCF, in a triple-zeta basis with diffuse functions (quadruple zeta for CCSD(T)), on ωB97X-D3(BJ) structures, with a shared spin–orbit shift and, unless the value is vertical, zero-point energy. A member may never have been made. The check that follows covers only the members that are marked as within it. On 24 measured vertical ionisation energies of transition metals' compounds (d⁰ and d¹⁰ halides and oxides, metallocenes and two carbonyls), ωB97M-V is off by a mean of 0.22 eV (2.3%), which passes the limit of 5% that was set beforehand, as do its trends."], "members": [{"member": "Zr(iPr)(OMe)3 (X = iPr, isopropyl)", "ωB97M-V": 7.93, "PBE0-D3(BJ)": 7.74, "r²SCAN-D4": 7.54, "B2GP-PLYP-D3(BJ)": 7.82}, {"member": "Zr(tBu)(OMe)3 (X = tBu, tert-butyl)", "ωB97M-V": 7.62, "PBE0-D3(BJ)": 7.45, "r²SCAN-D4": 7.26, "B2GP-PLYP-D3(BJ)": 7.53}, {"member": "Zr(CF3)(OMe)3 (X = CF3, trifluoromethyl)", "note": "ωB97M-V probably spreads the hole over the fluorines too widely. For 112 smaller fluorides where r²SCAN is similarly low, its vertical ionisation energy was a median 0.31 eV (2%) below CCSD(T)'s, and mostly 0.1 to 0.5 eV.", "ωB97M-V": 9.97, "PBE0-D3(BJ)": 9.53, "r²SCAN-D4": 9.03, "B2GP-PLYP-D3(BJ)": 9.85}, {"member": "Zr(vinyl)(OMe)3 (X = vinyl, vinyl)", "ωB97M-V": 9.07, "PBE0-D3(BJ)": 8.76, "r²SCAN-D4": 8.4, "B2GP-PLYP-D3(BJ)": 8.95}, {"member": "ZrPh(OMe)3 (X = Ph)", "ωB97M-V": 8.51, "PBE0-D3(BJ)": 8.39, "r²SCAN-D4": 8.19, "B2GP-PLYP-D3(BJ)": 8.55}, {"member": "Zr(SiH3)(OMe)3 (X = SiH3, silyl)", "ωB97M-V": 8.5, "PBE0-D3(BJ)": 8.27, "r²SCAN-D4": 8.12, "B2GP-PLYP-D3(BJ)": 8.28}, {"member": "Zr(SiMe3)(OMe)3 (X = SiMe3, trimethylsilyl)", "ωB97M-V": 7.54, "PBE0-D3(BJ)": 7.3, "r²SCAN-D4": 7.14, "B2GP-PLYP-D3(BJ)": 7.37}, {"member": "ZrCl(OMe)3 (X = Cl)", "ωB97M-V": 10.21, "PBE0-D3(BJ)": 9.62, "r²SCAN-D4": 9.18, "B2GP-PLYP-D3(BJ)": 9.97}, {"member": "Zr(NCO)(OMe)3 (X = NCO, isocyanato)", "ωB97M-V": 10.09, "PBE0-D3(BJ)": 9.51, "r²SCAN-D4": 9.02, "B2GP-PLYP-D3(BJ)": 10.18}, {"member": "Zr(NHMe)(OMe)3 (X = NHMe, methylamido)", "ωB97M-V": 8.2, "PBE0-D3(BJ)": 7.97, "r²SCAN-D4": 7.75, "B2GP-PLYP-D3(BJ)": 8.14}, {"member": "Zr(NHtBu)(OMe)3 (X = NHtBu, tert-butylamido)", "ωB97M-V": 8.03, "PBE0-D3(BJ)": 7.79, "r²SCAN-D4": 7.61, "B2GP-PLYP-D3(BJ)": 7.98}, {"member": "Zr(OMe)4 (X = OMe, methoxo)", "ωB97M-V": 9.69, "PBE0-D3(BJ)": 9.07, "r²SCAN-D4": 8.56, "B2GP-PLYP-D3(BJ)": 9.59, "CCSD(T)": 9.77}, {"member": "Zr(OMe)3(OSiMe3) (X = OSiMe3, trimethylsiloxo)", "ωB97M-V": 9.69, "PBE0-D3(BJ)": 9.0, "r²SCAN-D4": 8.48, "B2GP-PLYP-D3(BJ)": 9.62}, {"member": "Zr(OMe)3(SMe) (X = SMe, methanethiolato)", "ωB97M-V": 8.4, "PBE0-D3(BJ)": 8.23, "r²SCAN-D4": 8.06, "B2GP-PLYP-D3(BJ)": 8.31}], "agreement": {"margin": 0.05, "all methods": {"on_each_member's_sign": {"agree": 14, "disagree": 0}, "on_each_pair's_order": {"agree": 85, "disagree": 1, "too_close_to_tell": 5}}, "PBE0-D3(BJ) against ωB97M-V": {"on_each_member's_sign": {"agree": 14, "disagree": 0}, "on_each_pair's_order": {"agree": 86, "disagree": 0, "too_close_to_tell": 5}, "mean_difference": -0.344, "mean_absolute_difference_as_percent_of_the_mean_size": 3.9, "mean_absolute_difference_in_changes_between_members_as_percent_of_their_mean_size": 19.9}, "r²SCAN-D4 against ωB97M-V": {"on_each_member's_sign": {"agree": 14, "disagree": 0}, "on_each_pair's_order": {"agree": 88, "disagree": 0, "too_close_to_tell": 3}, "mean_difference": -0.651, "mean_absolute_difference_as_percent_of_the_mean_size": 7.4, "mean_absolute_difference_in_changes_between_members_as_percent_of_their_mean_size": 34.3}, "B2GP-PLYP-D3(BJ) against ωB97M-V": {"on_each_member's_sign": {"agree": 14, "disagree": 0}, "on_each_pair's_order": {"agree": 87, "disagree": 1, "too_close_to_tell": 3}, "mean_difference": -0.0936, "mean_absolute_difference_as_percent_of_the_mean_size": 1.3, "mean_absolute_difference_in_changes_between_members_as_percent_of_their_mean_size": 8.9}}}, {"quantity": "the adiabatic ionisation energy, in eV", "methods_and_checks": ["Single points in PySCF, in a triple-zeta basis with diffuse functions (quadruple zeta for CCSD(T)), on ωB97X-D3(BJ) structures, with a shared spin–orbit shift and, unless the value is vertical, zero-point energy. A member may never have been made. Each ion has the lowest form that any start reached. Other isomers weren't searched for, and may lie lower. The check that follows covers only the members that are marked as within it. On 23 measured adiabatic ionisation energies of transition metals' compounds (small oxides, carbonyls, Cp compounds and three monofluorides), ωB97M-V is off by a mean of 0.22 eV (2.9%), which passes the limit of 5% that was set beforehand, as do its trends."], "members": [{"member": "Zr(iPr)(OMe)3 (X = iPr, isopropyl)", "ωB97M-V": 7.11, "PBE0-D3(BJ)": 6.97, "r²SCAN-D4": 6.82, "B2GP-PLYP-D3(BJ)": 7.03}, {"member": "Zr(tBu)(OMe)3 (X = tBu, tert-butyl)", "ωB97M-V": 6.83, "PBE0-D3(BJ)": 6.68, "r²SCAN-D4": 6.53, "B2GP-PLYP-D3(BJ)": 6.76}, {"member": "Zr(CF3)(OMe)3 (X = CF3, trifluoromethyl)", "note": "Zr(CF3)(OMe)3⁺ has 1 stretched or broken F–C bond (2.88 Å) and 1 new Zr–F contact at a bonding distance (1.93 Å). So this value isn't comparable with an intact ion's. The methods disagree on the form of Zr(CF3)(OMe)3⁺: another is lower in PBE0-D3(BJ), by up to 0.10 eV.", "ωB97M-V": 8.61, "PBE0-D3(BJ)": 8.67, "r²SCAN-D4": 8.47, "B2GP-PLYP-D3(BJ)": 8.69}, {"member": "Zr(vinyl)(OMe)3 (X = vinyl, vinyl)", "ωB97M-V": 8.02, "PBE0-D3(BJ)": 7.89, "r²SCAN-D4": 7.74, "B2GP-PLYP-D3(BJ)": 7.93}, {"member": "ZrPh(OMe)3 (X = Ph)", "note": "ZrPh(OMe)3⁺ has 3 new Zr–C contacts at a bonding distance (2.86, 2.87 Å). So this value isn't comparable with an intact ion's.", "ωB97M-V": 7.64, "PBE0-D3(BJ)": 7.57, "r²SCAN-D4": 7.41, "B2GP-PLYP-D3(BJ)": 7.59}, {"member": "Zr(SiH3)(OMe)3 (X = SiH3, silyl)", "ωB97M-V": 7.77, "PBE0-D3(BJ)": 7.58, "r²SCAN-D4": 7.48, "B2GP-PLYP-D3(BJ)": 7.56}, {"member": "Zr(SiMe3)(OMe)3 (X = SiMe3, trimethylsilyl)", "ωB97M-V": 6.87, "PBE0-D3(BJ)": 6.65, "r²SCAN-D4": 6.54, "B2GP-PLYP-D3(BJ)": 6.73}, {"member": "ZrCl(OMe)3 (X = Cl)", "ωB97M-V": 9.46, "PBE0-D3(BJ)": 9.29, "r²SCAN-D4": 9.14, "B2GP-PLYP-D3(BJ)": 9.52}, {"member": "Zr(NCO)(OMe)3 (X = NCO, isocyanato)", "note": "In r²SCAN-D4 the adiabatic ionisation energy is above the vertical one, by up to 0.15 eV in electronic energy, which a method's own lowest structures and states couldn't give. These are single points on ωB97X-D3(BJ)'s, so at least one of the two values is poor there.", "ωB97M-V": 9.44, "PBE0-D3(BJ)": 9.26, "r²SCAN-D4": 9.1, "B2GP-PLYP-D3(BJ)": 9.5}, {"member": "Zr(NHMe)(OMe)3 (X = NHMe, methylamido)", "ωB97M-V": 7.52, "PBE0-D3(BJ)": 7.38, "r²SCAN-D4": 7.28, "B2GP-PLYP-D3(BJ)": 7.46}, {"member": "Zr(NHtBu)(OMe)3 (X = NHtBu, tert-butylamido)", "ωB97M-V": 7.39, "PBE0-D3(BJ)": 7.23, "r²SCAN-D4": 7.14, "B2GP-PLYP-D3(BJ)": 7.34}, {"member": "Zr(OMe)4 (X = OMe, methoxo)", "note": "In r²SCAN-D4 the adiabatic ionisation energy is above the vertical one, by up to 0.13 eV in electronic energy, which a method's own lowest structures and states couldn't give. These are single points on ωB97X-D3(BJ)'s, so at least one of the two values is poor there.", "ωB97M-V": 9.0, "PBE0-D3(BJ)": 8.83, "r²SCAN-D4": 8.66, "B2GP-PLYP-D3(BJ)": 9.04, "CCSD(T)": 9.13}, {"member": "Zr(OMe)3(OSiMe3) (X = OSiMe3, trimethylsiloxo)", "ωB97M-V": 8.78, "PBE0-D3(BJ)": 8.62, "r²SCAN-D4": 8.47, "B2GP-PLYP-D3(BJ)": 8.71}, {"member": "Zr(OMe)3(SMe) (X = SMe, methanethiolato)", "ωB97M-V": 7.9, "PBE0-D3(BJ)": 7.8, "r²SCAN-D4": 7.75, "B2GP-PLYP-D3(BJ)": 7.82}], "agreement": {"margin": 0.05, "all methods": {"on_each_member's_sign": {"agree": 14, "disagree": 0}, "on_each_pair's_order": {"agree": 86, "disagree": 0, "too_close_to_tell": 5}}, "PBE0-D3(BJ) against ωB97M-V": {"on_each_member's_sign": {"agree": 14, "disagree": 0}, "on_each_pair's_order": {"agree": 87, "disagree": 0, "too_close_to_tell": 4}, "mean_difference": -0.137, "mean_absolute_difference_as_percent_of_the_mean_size": 1.8, "mean_absolute_difference_in_changes_between_members_as_percent_of_their_mean_size": 6.4}, "r²SCAN-D4 against ωB97M-V": {"on_each_member's_sign": {"agree": 14, "disagree": 0}, "on_each_pair's_order": {"agree": 87, "disagree": 0, "too_close_to_tell": 4}, "mean_difference": -0.272, "mean_absolute_difference_as_percent_of_the_mean_size": 3.4, "mean_absolute_difference_in_changes_between_members_as_percent_of_their_mean_size": 6.8}, "B2GP-PLYP-D3(BJ) against ωB97M-V": {"on_each_member's_sign": {"agree": 14, "disagree": 0}, "on_each_pair's_order": {"agree": 87, "disagree": 0, "too_close_to_tell": 4}, "mean_difference": -0.0471, "mean_absolute_difference_as_percent_of_the_mean_size": 1.0, "mean_absolute_difference_in_changes_between_members_as_percent_of_their_mean_size": 8.7}}}, {"quantity": "the adiabatic electron affinity, in eV", "methods_and_checks": ["Single points in PySCF, in a triple-zeta basis with diffuse functions (quadruple zeta for CCSD(T)), on ωB97X-D3(BJ) structures, with a shared spin–orbit shift and, unless the value is vertical, zero-point energy. A member may never have been made. Each ion has the lowest form that any start reached. Other isomers weren't searched for, and may lie lower. The check that follows covers only the members that are marked as within it. On 36 measured adiabatic electron affinities of transition metals' compounds (mostly oxides and carbonyls, with only two halides), ωB97M-V is off by a mean of 0.20 eV (9.8%), which passes the limit of 12% that was set beforehand, as do its trends."], "members": [{"member": "Zr(iPr)(OMe)3 (X = iPr, isopropyl)", "note": "In ωB97M-V the anion lies above the neutral and a free electron, so it's at best metastable.", "ωB97M-V": -0.44, "PBE0-D3(BJ)": -0.38, "r²SCAN-D4": -0.27, "B2GP-PLYP-D3(BJ)": -0.51}, {"member": "Zr(tBu)(OMe)3 (X = tBu, tert-butyl)", "note": "In ωB97M-V the anion lies above the neutral and a free electron, so it's at best metastable.", "ωB97M-V": -0.38, "PBE0-D3(BJ)": -0.32, "r²SCAN-D4": -0.2, "B2GP-PLYP-D3(BJ)": -0.45}, {"member": "Zr(CF3)(OMe)3 (X = CF3, trifluoromethyl)", "ωB97M-V": 0.29, "PBE0-D3(BJ)": 0.26, "r²SCAN-D4": 0.36, "B2GP-PLYP-D3(BJ)": 0.18}, {"member": "Zr(vinyl)(OMe)3 (X = vinyl, vinyl)", "note": "In ωB97M-V the anion lies above the neutral and a free electron, so it's at best metastable.", "ωB97M-V": -0.31, "PBE0-D3(BJ)": -0.24, "r²SCAN-D4": -0.15, "B2GP-PLYP-D3(BJ)": -0.41}, {"member": "ZrPh(OMe)3 (X = Ph)", "note": "In ωB97M-V the anion lies above the neutral and a free electron, so it's at best metastable.", "ωB97M-V": -0.14, "PBE0-D3(BJ)": -0.08, "r²SCAN-D4": 0.01, "B2GP-PLYP-D3(BJ)": -0.24}, {"member": "Zr(SiH3)(OMe)3 (X = SiH3, silyl)", "ωB97M-V": 0.11, "PBE0-D3(BJ)": 0.12, "r²SCAN-D4": 0.19, "B2GP-PLYP-D3(BJ)": -0.05}, {"member": "Zr(SiMe3)(OMe)3 (X = SiMe3, trimethylsilyl)", "note": "In ωB97M-V the anion lies above the neutral and a free electron, so it's at best metastable.", "ωB97M-V": -0.05, "PBE0-D3(BJ)": -0.04, "r²SCAN-D4": 0.02, "B2GP-PLYP-D3(BJ)": -0.19}, {"member": "ZrCl(OMe)3 (X = Cl)", "note": "In ωB97M-V the anion lies above the neutral and a free electron, so it's at best metastable.", "ωB97M-V": -0.02, "PBE0-D3(BJ)": -0.02, "r²SCAN-D4": 0.07, "B2GP-PLYP-D3(BJ)": -0.13}, {"member": "Zr(NCO)(OMe)3 (X = NCO, isocyanato)", "ωB97M-V": 0.04, "PBE0-D3(BJ)": 0.05, "r²SCAN-D4": 0.13, "B2GP-PLYP-D3(BJ)": -0.04}, {"member": "Zr(NHMe)(OMe)3 (X = NHMe, methylamido)", "note": "Zr(NHMe)(OMe)3⁻ has 1 stretched or broken C–O bond (3.23 Å). Without the long bond, its pieces are C3H10NO3Zr (Hirshfeld charge -0.91) and CH3 (Hirshfeld charge -0.09). So this value isn't comparable with an intact ion's. In ωB97M-V the anion lies above the neutral and a free electron, so it's at best metastable.", "ωB97M-V": -0.41, "PBE0-D3(BJ)": -0.4, "r²SCAN-D4": -0.15, "B2GP-PLYP-D3(BJ)": -0.27}, {"member": "Zr(NHtBu)(OMe)3 (X = NHtBu, tert-butylamido)", "note": "In ωB97M-V the anion lies above the neutral and a free electron, so it's at best metastable.", "ωB97M-V": -0.5, "PBE0-D3(BJ)": -0.41, "r²SCAN-D4": -0.3, "B2GP-PLYP-D3(BJ)": -0.53}, {"member": "Zr(OMe)4 (X = OMe, methoxo)", "note": "In ωB97M-V the anion lies above the neutral and a free electron, so it's at best metastable.", "ωB97M-V": -0.54, "PBE0-D3(BJ)": -0.5, "r²SCAN-D4": -0.35, "B2GP-PLYP-D3(BJ)": -0.62, "CCSD(T)": -0.55}, {"member": "Zr(OMe)3(OSiMe3) (X = OSiMe3, trimethylsiloxo)", "note": "In ωB97M-V the anion lies above the neutral and a free electron, so it's at best metastable.", "ωB97M-V": -0.38, "PBE0-D3(BJ)": -0.35, "r²SCAN-D4": -0.23, "B2GP-PLYP-D3(BJ)": -0.44}, {"member": "Zr(OMe)3(SMe) (X = SMe, methanethiolato)", "note": "In ωB97M-V the anion lies above the neutral and a free electron, so it's at best metastable.", "ωB97M-V": -0.1, "PBE0-D3(BJ)": -0.09, "r²SCAN-D4": -0.01, "B2GP-PLYP-D3(BJ)": -0.2}], "agreement": {"margin": 0.05, "all methods": {"on_each_member's_sign": {"agree": 8, "disagree": 1, "too_close_to_tell": 5}, "on_each_pair's_order": {"agree": 74, "disagree": 2, "too_close_to_tell": 15}}, "PBE0-D3(BJ) against ωB97M-V": {"on_each_member's_sign": {"agree": 11, "disagree": 0, "too_close_to_tell": 3}, "on_each_pair's_order": {"agree": 79, "disagree": 0, "too_close_to_tell": 12}, "mean_difference": 0.0307, "mean_absolute_difference_as_percent_of_the_mean_size": 13.2, "mean_absolute_difference_in_changes_between_members_as_percent_of_their_mean_size": 12.8}, "r²SCAN-D4 against ωB97M-V": {"on_each_member's_sign": {"agree": 9, "disagree": 0, "too_close_to_tell": 5}, "on_each_pair's_order": {"agree": 78, "disagree": 0, "too_close_to_tell": 13}, "mean_difference": 0.139, "mean_absolute_difference_as_percent_of_the_mean_size": 52.6, "mean_absolute_difference_in_changes_between_members_as_percent_of_their_mean_size": 22.5}, "B2GP-PLYP-D3(BJ) against ωB97M-V": {"on_each_member's_sign": {"agree": 10, "disagree": 0, "too_close_to_tell": 4}, "on_each_pair's_order": {"agree": 76, "disagree": 1, "too_close_to_tell": 14}, "mean_difference": -0.0764, "mean_absolute_difference_as_percent_of_the_mean_size": 36.4, "mean_absolute_difference_in_changes_between_members_as_percent_of_their_mean_size": 22.3}}}, {"quantity": "the peak of the total cross section for ionisation by electrons, in Å²", "methods_and_checks": ["The binary-encounter-Bethe (BEB) model, on PySCF's Hartree–Fock orbitals with its threshold moved to DFT's ionisation energy, or on G₀W₀'s levels from ωB97X-D3(BJ). Both have core potentials beyond Ne. On 1 measured peak cross section of a transition metal's compound, BEB on Hartree–Fock's levels is off by 0.30 Å² (2.0%), but that is too few to judge."], "members": [{"member": "Zr(iPr)(OMe)3 (X = iPr, isopropyl)", "BEB on Hartree–Fock's levels": 25.3, "BEB on G₀W₀'s levels": 29.4}, {"member": "Zr(tBu)(OMe)3 (X = tBu, tert-butyl)", "BEB on Hartree–Fock's levels": 27.9, "BEB on G₀W₀'s levels": 32.4}, {"member": "Zr(CF3)(OMe)3 (X = CF3, trifluoromethyl)", "BEB on Hartree–Fock's levels": 20.1, "BEB on G₀W₀'s levels": 23.9}, {"member": "Zr(vinyl)(OMe)3 (X = vinyl, vinyl)", "BEB on Hartree–Fock's levels": 21.8, "BEB on G₀W₀'s levels": 25.2}, {"member": "ZrPh(OMe)3 (X = Ph)", "BEB on Hartree–Fock's levels": 29.5, "BEB on G₀W₀'s levels": 34.5}, {"member": "Zr(SiH3)(OMe)3 (X = SiH3, silyl)", "BEB on Hartree–Fock's levels": 21.1, "BEB on G₀W₀'s levels": 24.4}, {"member": "Zr(SiMe3)(OMe)3 (X = SiMe3, trimethylsilyl)", "BEB on Hartree–Fock's levels": 29.5, "BEB on G₀W₀'s levels": 34.1}, {"member": "ZrCl(OMe)3 (X = Cl)", "BEB on Hartree–Fock's levels": 19.4, "BEB on G₀W₀'s levels": 22.5}, {"member": "Zr(NCO)(OMe)3 (X = NCO, isocyanato)", "BEB on Hartree–Fock's levels": 20.4, "BEB on G₀W₀'s levels": 23.7}, {"member": "Zr(NHMe)(OMe)3 (X = NHMe, methylamido)", "BEB on Hartree–Fock's levels": 22.1, "BEB on G₀W₀'s levels": 25.7}, {"member": "Zr(NHtBu)(OMe)3 (X = NHtBu, tert-butylamido)", "BEB on Hartree–Fock's levels": 29.5, "BEB on G₀W₀'s levels": 34.4}, {"member": "Zr(OMe)4 (X = OMe, methoxo)", "BEB on Hartree–Fock's levels": 21.6, "BEB on G₀W₀'s levels": 24.6}, {"member": "Zr(OMe)3(OSiMe3) (X = OSiMe3, trimethylsiloxo)", "BEB on Hartree–Fock's levels": 29.7, "BEB on G₀W₀'s levels": 34.2}, {"member": "Zr(OMe)3(SMe) (X = SMe, methanethiolato)", "BEB on Hartree–Fock's levels": 23.2, "BEB on G₀W₀'s levels": 27.0}], "agreement": {"BEB on G₀W₀'s levels against BEB on Hartree–Fock's levels": {"on_each_member's_sign": {"agree": 14, "disagree": 0}, "on_each_pair's_order": {"agree": 85, "disagree": 3, "too_close_to_tell": 3}, "mean_difference": 3.92, "mean_absolute_difference_as_percent_of_the_mean_size": 16.1, "mean_absolute_difference_in_changes_between_members_as_percent_of_their_mean_size": 17.3}}}, {"quantity": "the mean static electronic polarisability, in Å³", "methods_and_checks": ["ωB97M-V without its VV10 term, in PySCF, with all electrons in x2c-TZVPPall and diffuse functions. The polarisability is the electronic part alone, from the dipole in small static fields. The check that follows covers only the members that are marked as within it. On 16 measured polarisabilities (of hydrides, halides, three metallocenes and OsO4), ωB97M-V is off by a mean of 0.31 Å³ (3.6%), which passes the limit of 6% that was set beforehand, as do its trends."], "members": [{"member": "Zr(iPr)(OMe)3 (X = iPr, isopropyl)", "ωB97M-V": 20.3}, {"member": "Zr(tBu)(OMe)3 (X = tBu, tert-butyl)", "ωB97M-V": 22.3}, {"member": "Zr(CF3)(OMe)3 (X = CF3, trifluoromethyl)", "ωB97M-V": 16.6}, {"member": "Zr(vinyl)(OMe)3 (X = vinyl, vinyl)", "ωB97M-V": 18.3}, {"member": "ZrPh(OMe)3 (X = Ph)", "ωB97M-V": 25.1}, {"member": "Zr(SiH3)(OMe)3 (X = SiH3, silyl)", "ωB97M-V": 19.9}, {"member": "Zr(SiMe3)(OMe)3 (X = SiMe3, trimethylsilyl)", "ωB97M-V": 25.3}, {"member": "ZrCl(OMe)3 (X = Cl)", "ωB97M-V": 16.4}, {"member": "Zr(NCO)(OMe)3 (X = NCO, isocyanato)", "ωB97M-V": 17.6}, {"member": "Zr(NHMe)(OMe)3 (X = NHMe, methylamido)", "ωB97M-V": 17.7}, {"member": "Zr(NHtBu)(OMe)3 (X = NHtBu, tert-butylamido)", "ωB97M-V": 23.1}, {"member": "Zr(OMe)4 (X = OMe, methoxo)", "ωB97M-V": 17.0}, {"member": "Zr(OMe)3(OSiMe3) (X = OSiMe3, trimethylsiloxo)", "ωB97M-V": 23.9}, {"member": "Zr(OMe)3(SMe) (X = SMe, methanethiolato)", "ωB97M-V": 19.5}]}]}